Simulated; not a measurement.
{"formula": "BiIn2Se4I", "space_group": "Pnma", "property": "band gap", "method": {"name": "HSE06, without phonons or spin–orbit coupling, but for the values that name the coupling", "program": "dft", "known_error": "In our tests on 56 compounds of Tl, Pb or Bi, HSE06 without spin–orbit coupling missed the measured gap by 0.5 eV on average, and was usually too wide."}, "notes": ["HSE06's band edges were sought on its k-mesh, at points where the ground state's bands lie at or near their edges, and where its own levels pointed to a narrower gap. So a place that symmetry doesn't fix is usually taken from those bands, and is only rough.", "The change that spin–orbit coupling makes to the gap is from HSE06 made self-consistent with it.", "HSE06's band edges weren't searched for again with the coupling, so its gap with that may really be narrower.", "In our tests on 16 gaps under 4 eV, HSE06 with the coupling was 0.2 eV narrower than measured on average, and it can be 1 eV narrower in an ionic crystal.", "Coordinates of k are in the reciprocal axes of the conventional cell."], "caution": "The crystal's structure or ground state is in some doubt; see the notes after the results.", "structure": {"cell": {"a": 13.706, "b": 4.102, "c": 16.82}, "sites": [["Bi", "4c", 0.0392, 0.25, 0.1116], ["In", "4c", 0.243, 0.25, 0.4981], ["In", "4c", 0.3929, 0.25, 0.8624], ["Se", "4c", 0.1074, 0.25, 0.9601], ["Se", "4c", 0.2204, 0.25, 0.3348], ["Se", "4c", 0.3236, 0.25, 0.6426], ["Se", "4c", 0.3854, 0.25, 0.0176], ["I", "4c", 0.0625, 0.25, 0.7226]], "relaxed_in": "r²SCAN+rVV10", "starting_structure": "a calculated one from the Materials Project"}, "values": {"band_gap_eV": 2.14, "gap_type": "indirect", "valence_top_at": "Γ", "conduction_bottom_at": "near k = (0.33, 0, 0)", "least_direct_gap_eV": 2.19, "least_direct_gap_at": "near k = (0.29, 0, 0.21)", "band_gap_with_spin_orbit_eV": 1.75, "least_direct_gap_with_spin_orbit_eV": 1.78}, "ground_state": {"method": "r²SCAN+rVV10", "program": "dft", "energy_above_hull_meV_per_atom": 0, "band_gap_eV": 1.76, "band_gap_with_spin_orbit_eV": 1.4, "magnetic_order": "none"}, "notes_on_the_results": {"notes": ["At their nearest, the two edges' k-points lie 0.15 Å⁻¹ apart.", "The remaining notes are on the crystal's structure and ground state.", "The ground state's band edges weren't searched for again with spin–orbit coupling, so its gap with that may be too wide."]}, "run_times": {"this_property": ["HSE06 single point with band energies, 2 runs (32 atoms, 6 k-points): 49 s (bands at 2 k-points) and 1.7 min (bands at 10 k-points) on 32 vCPUs (AMD EPYC).", "HSE06+SOC single point with band energies (32 atoms, 6 k-points, bands at 2 k-points): 4.6 min on 32 vCPUs (AMD EPYC).", "Together these used 3.8 vCPU-hours."]}}